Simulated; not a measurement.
{"series": "CH2CCHCH*, on the clean faces of conductors", "what_changes": "the face", "about": "These values are gathered from the members' own records, and the series may have further members that aren't given here. A pair of members is compared in the methods that have both. The methods disagree on it if two put it in opposite orders, each by more than any stated margin, and it's otherwise too close to tell if one is within that margin. Signs are counted likewise. A percentage is null where the mean size is within the margin. Agreement between methods doesn't show that they're right.", "quantities": [{"quantity": "the energy of 4 CH4(g) → CH2CCHCH* + 6 H2(g), in eV", "methods_and_checks": ["Plane-wave PAW DFT. rev-vdW-DF2 made the structures and vibrations, from starts that learned potentials proposed, and r²SCAN+rVV10, optB88-vdW and RPBE are single points on those structures. optB88-vdW is close kin to rev-vdW-DF2, so their agreement shows little, and RPBE has no dispersion, so it binds large fragments too weakly. A star marks what is adsorbed. Each fragment is alone in its cell on a clean face, where a film that grows is crowded and rough. Energies are electronic, with no zero-point energy unless they say so. Against 9 binding energies of H, O and small molecules on Ru, Rh and Ir, derived from measurements, the mean absolute error was 0.33 eV (29% of the mean size) in rev-vdW-DF2, 0.49 (43%) in r²SCAN+rVV10, 0.33 (29%) in optB88-vdW and 0.29 (25%) in RPBE. In rev-vdW-DF2, all of them were too strong. RPBE's error is mostly that of NH₃ and two alkanes, which it binds too weakly or not at all. In rev-vdW-DF2, 7 differences between them of over 0.2 eV (0.61 on average) were 25% off, and 100% had the right sign. So rev-vdW-DF2 missed our pass mark (0.2 eV and 25%, with differences under 50% off and 85% right in sign). Trends between faces are barely tested. No measured case had a halogen, a precursor or a large ligand, or was on Mo or a compound."], "members": [{"member": "Ir(111)", "rev-vdW-DF2": 3.07, "r²SCAN+rVV10": 3.25, "optB88-vdW": 3.22, "RPBE": 4.65}, {"member": "PtSi(011)", "rev-vdW-DF2": 3.85, "r²SCAN+rVV10": 4.15, "optB88-vdW": 3.75, "RPBE": 4.76}, {"member": "Rh(111)", "rev-vdW-DF2": 3.36, "r²SCAN+rVV10": 3.61, "optB88-vdW": 3.48, "RPBE": 4.97}, {"member": "Ru(10-15)", "rev-vdW-DF2": 2.8, "r²SCAN+rVV10": 3.08, "optB88-vdW": 2.94, "RPBE": 4.46}], "agreement": {"margin": 0.05, "all methods but RPBE": {"on_each_member's_sign": {"agree": 4, "disagree": 0}, "on_each_pair's_order": {"agree": 6, "disagree": 0}}, "all methods": {"on_each_member's_sign": {"agree": 4, "disagree": 0}, "on_each_pair's_order": {"agree": 5, "disagree": 1}}, "r²SCAN+rVV10 against rev-vdW-DF2": {"on_each_member's_sign": {"agree": 4, "disagree": 0}, "on_each_pair's_order": {"agree": 6, "disagree": 0}, "mean_difference": 0.253, "mean_absolute_difference_as_percent_of_the_mean_size": 7.7, "mean_absolute_difference_in_changes_between_members_as_percent_of_their_mean_size": 11.3}, "optB88-vdW against rev-vdW-DF2": {"on_each_member's_sign": {"agree": 4, "disagree": 0}, "on_each_pair's_order": {"agree": 6, "disagree": 0}, "mean_difference": 0.0775, "mean_absolute_difference_as_percent_of_the_mean_size": 3.9, "mean_absolute_difference_in_changes_between_members_as_percent_of_their_mean_size": 22.4}, "RPBE against rev-vdW-DF2": {"on_each_member's_sign": {"agree": 4, "disagree": 0}, "on_each_pair's_order": {"agree": 5, "disagree": 1}, "mean_difference": 1.44, "mean_absolute_difference_as_percent_of_the_mean_size": 44.0, "mean_absolute_difference_in_changes_between_members_as_percent_of_their_mean_size": 66.3}}}]}